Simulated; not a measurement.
{"formula": "Ca2MgGa6", "space_group": "P-3m1", "property": "optical response and colour of a metal", "method": {"name": "r²SCAN", "program": "dft", "known_error": "In our tests on 21 metals, its reflectance near 633 nm missed the measured one by 4 percentage points in the median, but by 19 to 28 in copper, TiN and AuAl₂, and in an earlier test by 38 in VN."}, "notes": ["The spectrum is that of independent particles, without local fields or spin–orbit coupling. The free electrons' damping isn't calculated, but taken as 0.1 eV. The transitions between bands are smeared by 0.1 eV, and their lifetimes, which would smooth peaks and dips, are left out.", "A reflectance is a flat surface's at normal incidence, and the colour is that of its mirror reflection in daylight. They and ε are means over polarisations. The film is free-standing and has that mean ε, and the sunlight is AM1.5G. The sphere is far smaller than the wavelength, and a value for a range is a mean over photon energy. The dip is the lowest clear local minimum from 390 to 750 nm, and its place is only rough.", "The lowest plasmon is taken as the first energy at which ε₁ rises through zero with an ε₂ under 2, or under 5 if that zero is sharp. The strongest peak of energy loss can lie far higher. Over 8 eV ε₁ often grazes zero, so the plasmon can be many eV wide, and another zero could have counted. Its energy hasn't been tested against measurement."], "structure": {"cell": {"a": 5.951, "c": 5.973}, "sites": [["Ca", "2d", "1/3", "2/3", 0.1442], ["Mg", "1a", 0, 0, 0], ["Ga", "6i", 0.182, 0.818, 0.6563]], "relaxed_in": "r²SCAN", "starting_structure": "a calculated one from the Alexandria database"}, "values": {"unscreened_plasma_energy_of_free_electrons_eV": 4.93, "least_unscreened_plasma_energy_over_polarisations_eV": 3.74, "polarisation_of_plasmon_and_onset": "across c", "lowest_plasmon_eV": 13.01, "interband_onset_eV": null, "reflectance_percent": {"450 nm": 65, "550 nm": 64, "633 nm": 63, "650 nm": 65}, "permittivity_at_633_nm": {"ε1": -8.9, "ε2": 20}, "dip_in_reflectance": {"wavelength_nm": 600, "reflectance_percent": 62}, "interband_ε2": {"0.5 eV": 109, "0.75 eV": 73, "1 eV": 60, "1.25 eV": 40, "1.5 eV": 27, "2 eV": 20, "3 eV": 16, "5 eV": 4.4}, "plasmonic_quality_−ε1/ε2_at_633_nm": 0.45, "colour_CIELAB": {"L*": 84, "a*": -1, "b*": -1, "C*": 2}, "sunlight_absorbed_by_an_opaque_piece_percent": 30, "daylight_through_a_10_nm_film_percent": 20, "width_of_hyperbolic_range_eV": 0.0, "absorption_of_a_small_sphere_in_water_um2_per_um3": {"400 to 700 nm": 12, "700 to 1350 nm": 3.4}, "mean_interband_ε2_from_800_to_2500_nm": 58}, "ground_state": {"method": "r²SCAN", "program": "dft", "energy_above_hull_meV_per_atom": 70, "magnetic_order": "none"}, "notes_on_the_results": {"notes": ["The free electrons' plasma energy is 4.93 eV (5.4 across c and 3.7 along c). The plasmon is given for light polarised across c, where the crystal conducts best. With the transitions between bands, the lowest plasmon lies at 13.01 eV, where that polarisation's ε₁ rises through zero and ε₂, with the free electrons' part, is 0.14.", "For light polarised across c, the ε₂ of the transitions between bands is already over 1 at 0.3 eV, the lowest energy that is looked at, so no onset is given. A clear window, in which it stays under 1 just above the plasmon, is looked for only where the plasmon lies under 5 eV.", "At 633 nm, by axis, ε is −15 + 21i across c and 2.6 + 18i along c. Depending on the polarisation, it reflects 70% across c and 50% along c, a contrast of 21 points by the unrounded values.", "The absorption of a small sphere of it in water has no strong, clear peak between 0.5 and 5 eV, but rises to 112 μm² per μm³ by 5 eV. The sphere's plasmon needs ε₁ near −3.5 and a small ε₂.", "From 1.27 eV to 2.83 eV, ε₁ is negative for one polarisation and positive for another, and that is the widest of several such stretches. But to count as hyperbolic it has to be larger in size than ε₂ in both, and no such range is 0.05 eV wide. Within that stretch it comes nearest at 2.20 eV, where ε is −15 + 22i across c and 6.2 + 19i along c."]}, "run_times": {"this_property": ["r²SCAN single point with independent-particle optics (9 atoms, 486 k-points, 118 bands, k·p interpolation between the k-points): 99 s on 4 vCPUs (Intel Xeon)."]}}